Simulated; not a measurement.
{"formula": "SrGeO3", "space_group": "Pm-3m", "property": "formation and cohesive energy", "units": {"formation energy": "eV per atom", "cohesive energy": "eV per atom"}, "notes": ["The measured volume is a single paper's, mostly at room temperature, and other papers' can differ from it by 1 or 2%.", "These energies are for 0 K, without zero-point motion, and without spin–orbit coupling unless their method names it.", "The starting structure is a measured one from the Crystallography Open Database, with 5 atoms in the primitive cell.", "A method without structure_from relaxed the crystal itself. Its time sums all of its runs on this crystal, with any search of magnetic orders. A method with structure_from starts from that ground state, whose runs its time leaves out, and so does one with relaxed_again_from, which then relaxes the crystal by its own method. Runs on elements and free atoms, which many crystals share, are mostly left out too. Machines differ, so like runs' times can differ severalfold. K-points are counted before symmetry."], "calculated": {"the local density approximation": [{"method": "LDA", "program": "our DFT code", "notes": ["Its PAW files were made for PBE, and in tests two programs' LDA formation energies typically differed by 0.01 eV per atom, and by 0.02 in oxides."], "values": {"formation energy": -2.61}, "volume_above_measured_percent": -2.6, "vCPU_hours": 0.034, "longest_run": "Our DFT code, LDA relaxation (5 atoms, 500 k-points, 5 steps): 5 s on 4 vCPUs (AMD EPYC)"}], "GGAs": [{"method": "BLYP", "program": "our DFT code", "values": {"formation energy": -2.142}, "volume_above_measured_percent": 8.2, "vCPU_hours": 0.064, "longest_run": "Our DFT code, BLYP single point with band energies (5 atoms, 686 k-points, bands at 416 k-points): 8 s on 4 vCPUs (AMD EPYC)"}, {"method": "PBE", "program": "our DFT code", "values": {"formation energy": -2.157}, "volume_above_measured_percent": 4.6, "vCPU_hours": 0.061, "longest_run": "Our DFT code, PBE single point with band energies (5 atoms, 686 k-points, bands at 416 k-points): 7 s on 4 vCPUs (AMD EPYC)"}, {"method": "PBEsol", "program": "our DFT code", "values": {"formation energy": -2.319}, "volume_above_measured_percent": 0.5, "vCPU_hours": 0.048, "longest_run": "Our DFT code, PBEsol relaxation (5 atoms, 500 k-points, 5 steps): 6 s on 4 vCPUs (AMD EPYC)"}, {"method": "revPBE", "program": "our DFT code", "values": {"formation energy": -1.973}, "volume_above_measured_percent": 6.8, "vCPU_hours": 0.063, "longest_run": "Our DFT code, revPBE single point with band energies (5 atoms, 686 k-points, bands at 416 k-points): 8 s on 4 vCPUs (AMD EPYC)", "notes_on_the_results": {"notes": ["Its formation energy is from fcc Sr (space group Fm-3m, ferromagnetic in revPBE, unlike the real metal), Ge (space group Fd-3m) and O₂ molecules."]}}, {"method": "RPBE", "program": "our DFT code", "values": {"formation energy": -1.949}, "volume_above_measured_percent": 7.7, "vCPU_hours": 0.063, "longest_run": "Our DFT code, RPBE single point with band energies (5 atoms, 686 k-points, bands at 416 k-points): 8 s on 4 vCPUs (AMD EPYC)", "notes_on_the_results": {"notes": ["Its formation energy is from fcc Sr (space group Fm-3m, ferromagnetic in RPBE, unlike the real metal), Ge (space group Fd-3m) and O₂ molecules."]}}], "GGAs with dispersion forces": [{"method": "BEEF-vdW", "program": "VASP 6.6.1", "values": {"formation energy": -2.182}, "volume_above_measured_percent": 5.4}, {"method": "optB86b-vdW", "program": "VASP 6.6.1", "values": {"formation energy": -2.413}, "volume_above_measured_percent": 2.1}, {"method": "optB88-vdW", "program": "VASP 6.6.1", "values": {"formation energy": -2.448}, "volume_above_measured_percent": 3.4}, {"method": "PBE+D3", "program": "our DFT code", "values": {"formation energy": -2.299}, "volume_above_measured_percent": 2.4, "vCPU_hours": 0.052, "longest_run": "Our DFT code, PBE+D3 relaxation (5 atoms, 500 k-points, 5 steps): 5 s on 4 vCPUs (AMD EPYC)"}, {"method": "rev-vdW-DF2", "program": "VASP 6.6.1", "values": {"formation energy": -2.381}, "volume_above_measured_percent": 2.4}, {"method": "revPBE+D3", "program": "our DFT code", "values": {"formation energy": -2.241}, "volume_above_measured_percent": 2.5, "vCPU_hours": 0.051, "longest_run": "Our DFT code, revPBE+D3 relaxation (5 atoms, 500 k-points, 5 steps): 7 s on 4 vCPUs (AMD EPYC)"}, {"method": "rVV10", "program": "VASP 6.6.1", "values": {"formation energy": -2.341}, "volume_above_measured_percent": 6.4}, {"method": "vdW-DF-cx", "program": "VASP 6.6.1", "values": {"formation energy": -2.388}, "volume_above_measured_percent": 1.0}, {"method": "vdW-DF2", "program": "VASP 6.6.1", "values": {"formation energy": -2.322}, "volume_above_measured_percent": 11.1}, {"method": "vdW-DF3-opt2", "program": "VASP 6.6.1", "values": {"formation energy": -2.424}, "volume_above_measured_percent": 1.8}], "meta-GGAs": [{"method": "LAK", "program": "VASP 6.6.1", "values": {"formation energy": -2.408}, "volume_above_measured_percent": 3.0}, {"method": "MS2", "program": "VASP 6.6.1", "values": {"formation energy": -2.311}, "volume_above_measured_percent": 0.0}, {"method": "revTPSS", "program": "VASP 6.6.1", "notes": ["In our tests this functional took one or more elements, which it isn't run on, to energies that seem too low by over 0.1 eV per atom. A compound could do the same."], "values": {"formation energy": -2.305}, "volume_above_measured_percent": 1.9}, {"method": "r²SCAN", "program": "our DFT code", "values": {"formation energy": -2.437, "cohesive energy": 5.28}, "volume_above_measured_percent": 0.5, "vCPU_hours": 0.04, "longest_run": "Our DFT code, r²SCAN single point (5 atoms, 686 k-points): 9 s on 4 vCPUs (Intel Xeon Platinum 8259CL)", "notes_on_the_results": {"notes": ["Its formation energy is from fcc Sr (space group Fm-3m, ferromagnetic in r²SCAN, unlike the real metal; the moments lower it by about 8 meV per atom), Ge (space group Fd-3m) and O₂ molecules."]}}, {"method": "r²SCAN", "program": "VASP 6.6.1", "values": {"formation energy": -2.435, "cohesive energy": 5.25}, "volume_above_measured_percent": 0.8, "notes_on_the_results": {"notes": ["Its formation energy is from fcc Sr (space group Fm-3m, ferromagnetic in r²SCAN, unlike the real metal; the moments lower it by about 8 meV per atom), Ge (space group Fd-3m) and O₂ molecules."]}}, {"method": "r²SCAN+D3", "program": "our DFT code", "values": {"formation energy": -2.51}, "volume_above_measured_percent": -0.4, "vCPU_hours": 0.038, "longest_run": "Our DFT code, r²SCAN+D3 relaxation (5 atoms, 500 k-points, 5 steps): 6 s on 4 vCPUs (AMD EPYC)", "notes_on_the_results": {"notes": ["Its formation energy is from fcc Sr (space group Fm-3m, ferromagnetic in r²SCAN+D3, unlike the real metal; the moments lower it by about 8 meV per atom), Ge (space group Fd-3m) and O₂ molecules."]}}, {"method": "r²SCAN+D4", "program": "our DFT code", "values": {"formation energy": -2.493}, "volume_above_measured_percent": -0.2, "vCPU_hours": 0.039, "longest_run": "Our DFT code, r²SCAN+D4 relaxation (5 atoms, 500 k-points, 5 steps): 6 s on 4 vCPUs (AMD EPYC)", "notes_on_the_results": {"notes": ["Its formation energy is from fcc Sr (space group Fm-3m, ferromagnetic in r²SCAN+D4, unlike the real metal; the moments lower it by about 8 meV per atom), Ge (space group Fd-3m) and O₂ molecules."]}}, {"method": "r²SCAN+rVV10", "program": "our DFT code", "values": {"formation energy": -2.53, "cohesive energy": 5.44}, "volume_above_measured_percent": -0.3, "vCPU_hours": 0.038, "longest_run": "Our DFT code, r²SCAN+rVV10 relaxation (5 atoms, 500 k-points, 5 steps): 6 s on 4 vCPUs (AMD EPYC)", "notes_on_the_results": {"notes": ["Its formation energy is from fcc Sr (space group Fm-3m, ferromagnetic in r²SCAN+rVV10, unlike the real metal; the moments lower it by about 8 meV per atom), Ge (space group Fd-3m) and O₂ molecules."]}}, {"method": "SCAN", "program": "VASP 6.6.1", "values": {"formation energy": -2.433}, "volume_above_measured_percent": 0.5, "notes_on_the_results": {"notes": ["Its formation energy is from fcc Sr (space group Fm-3m, ferromagnetic in SCAN, unlike the real metal), Ge (space group Fd-3m) and O₂ molecules."]}}], "hybrid functionals": [{"method": "B3LYP", "program": "our DFT code", "values": {"formation energy": -2.288}, "volume_above_measured_percent": 3.0, "vCPU_hours": 0.13, "longest_run": "Our DFT code, B3LYP relaxation (5 atoms, 128 k-points, 5 steps): 12 s on 16 vCPUs (AMD EPYC)"}, {"method": "HSE06", "program": "our DFT code", "values": {"formation energy": -2.265}, "volume_above_measured_percent": 0.0, "vCPU_hours": 0.096, "longest_run": "Our DFT code, r²SCAN single point (5 atoms, 686 k-points): 9 s on 4 vCPUs (Intel Xeon Platinum 8259CL)", "notes_on_the_results": {"notes": ["Its formation energy is from fcc Sr (space group Fm-3m, ferromagnetic in the lowest state that our search found in HSE06, unlike the real metal; the moments lower it by about 5 meV per atom), Ge (space group Fd-3m) and O₂ molecules."]}}, {"method": "HSE06+D3", "program": "our DFT code", "values": {"formation energy": -2.442}, "volume_above_measured_percent": -2.5, "vCPU_hours": 0.11, "longest_run": "Our DFT code, HSE06+D3 relaxation (5 atoms, 5×5×5 k-mesh, 6 steps): 8 s on 16 vCPUs (AMD EPYC)", "notes_on_the_results": {"notes": ["Its formation energy is from fcc Sr (space group Fm-3m, ferromagnetic in the lowest state that our search found in HSE06+D3, unlike the real metal; the moments lower it by about 5 meV per atom), Ge (space group Fd-3m) and O₂ molecules."]}}, {"method": "HSEsol", "program": "our DFT code", "values": {"formation energy": -2.402}, "volume_above_measured_percent": -2.5, "vCPU_hours": 0.13, "longest_run": "Our DFT code, HSEsol relaxation (5 atoms, 128 k-points, 4 steps): 14 s on 16 vCPUs (AMD EPYC)", "notes_on_the_results": {"notes": ["Its formation energy is from fcc Sr (space group Fm-3m, ferromagnetic in the lowest state that our search found in HSEsol, unlike the real metal), Ge (space group Fd-3m) and O₂ molecules."]}}, {"method": "PBE0", "program": "our DFT code", "values": {"formation energy": -2.281}, "volume_above_measured_percent": -0.1, "vCPU_hours": 0.1, "longest_run": "Our DFT code, r²SCAN single point (5 atoms, 686 k-points): 9 s on 4 vCPUs (Intel Xeon Platinum 8259CL)"}, {"method": "r²SCAN0", "program": "our DFT code", "values": {"formation energy": -2.466}, "volume_above_measured_percent": -2.0, "vCPU_hours": 0.13, "longest_run": "Our DFT code, r²SCAN0 relaxation (5 atoms, 128 k-points, 5 steps): 14 s on 16 vCPUs (AMD EPYC)", "notes_on_the_results": {"notes": ["Its formation energy is from fcc Sr (space group Fm-3m, ferromagnetic in the lowest state that our search found in r²SCAN0, unlike the real metal), Ge (space group Fd-3m) and O₂ molecules."]}}, {"method": "r²SCANh", "program": "our DFT code", "values": {"formation energy": -2.449}, "volume_above_measured_percent": -0.6, "vCPU_hours": 0.1, "longest_run": "Our DFT code, r²SCAN single point (5 atoms, 686 k-points): 9 s on 4 vCPUs (Intel Xeon Platinum 8259CL)", "notes_on_the_results": {"notes": ["Its formation energy is from fcc Sr (space group Fm-3m, ferromagnetic in the lowest state that our search found in r²SCANh, unlike the real metal; the moments lower it by about 15 meV per atom), Ge (space group Fd-3m) and O₂ molecules."]}}]}, "without_a_value": [{"methods": ["AM05 in VASP"], "why": "It ran, and gave no value of this that we count. Its report says: Elemental O couldn't be calculated in AM05, so there is no formation energy."}, {"methods": ["OFR2 in VASP"], "why": "Our set-up doesn't run it."}]}